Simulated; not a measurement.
{"formula": "C4H4O4Pb", "space_group": "P2_1/c", "property": "refractive index and optical absorption", "method": {"name": "r²SCAN+rVV10 by independent particles, moved to HSE06's gap, without excitons, local fields, phonons or spin–orbit coupling", "program": "dft", "known_error": "In our tests on 54 crystals with direct gaps over 1.2 eV, it missed the refractive index measured below the gap by 3% on average, while Abbe numbers were about a quarter too high, and absorption near the edge was often only half the measured."}, "notes": ["Local fields would lower the index and the absorption most for light polarised perpendicular to its layers. In our tests on four layered semiconductors, that index less the one within the layers was 0.2 to 0.6 too high, so a large birefringence may be half the real one, and a small one many times too small or of the wrong sign. If p, d or f levels of Pb form a band edge, spin–orbit coupling mixes them, which can brighten a weak or forbidden transition, though not one that parity forbids, and can shrink the spread between polarisations.", "The onsets share the error of HSE06's gap. In our tests on 56 compounds of Tl, Pb or Bi, HSE06 without spin–orbit coupling missed the measured gap by 0.5 eV on average, and was usually too wide.", "The remaining notes are on the crystal's structure and ground state.", "The gap in r²SCAN+rVV10 is typically 20 to 30% too narrow, by our tests.", "With spin–orbit coupling a gap in r²SCAN+rVV10 is usually too narrow, so it needn't be nearer the real one than the gap without."], "caution": "Some of these results are doubtful; see the notes after them.", "structure": {"cell": {"a": 9.519, "b": 6.605, "c": 8.915, "beta": 105.86}, "sites": [["Pb", "4e", 0.0673, 0.2402, 0.3614], ["H", "4e", 0.3146, 0.6524, 0.1424], ["H", "4e", 0.3912, 0.0708, 0.0367], ["H", "4e", 0.4108, 0.6954, 0.0031], ["H", "4e", 0.4912, 0.5527, 0.7083], ["C", "4e", 0.1875, 0.73, 0.4266], ["C", "4e", 0.28, 0.0566, 0.2116], ["C", "4e", 0.3284, 0.7407, 0.5543], ["C", "4e", 0.3826, 0.5364, 0.6279], ["O", "4e", 0.0871, 0.641, 0.9245], ["O", "4e", 0.1426, 0.0462, 0.1428], ["O", "4e", 0.1722, 0.5988, 0.3199], ["O", "4e", 0.3277, 0.1426, 0.3402]], "relaxed_in": "r²SCAN+rVV10", "starting_structure": "a measured one from the Crystallography Open Database"}, "values": {"refractive_index_at_long_wavelengths": 1.81, "electronic_permittivity": 3.26, "refractive_index_at_589_nm": 1.84, "refractive_index_at_589_nm_by_polarisation": {"at 31° from c": 1.81, "along b": 1.82, "at 47° from a": 1.89}, "birefringence_at_long_wavelengths": 0.071, "birefringence_at_589_nm": 0.076, "abbe_number": 34, "onset_of_direct_absorption_at_1_per_μm_eV": 4.94, "onset_above_band_gap_eV": 0.22, "onset_of_direct_absorption_at_10_per_μm_eV": 5.35, "direct_absorption_at_589_nm_per_μm": 0, "efficiency_of_an_ideal_solar_cell_0.5_μm_thick_by_direct_absorption_percent": 0.0}, "ground_state": {"method": "r²SCAN+rVV10", "program": "dft", "energy_above_hull_meV_per_atom": 100, "magnetic_order": "none"}, "notes_on_the_results": {"notes": ["Every transition is moved up by 0.89 eV, which makes the least direct gap 4.73 eV, as in HSE06. That is also its band gap, to within 0.02 eV.", "The transition across r²SCAN+rVV10's least direct gap, at Γ, is forbidden or nearly so: its Kane energy 2|p|²/m is under 0.01 eV. The first transition at that point whose mean Kane energy is 1 eV or more lies 1.08 eV higher.", "Some polarisation reaches 1 per μm at 4.89 eV, and at 5.19 eV all of them do, a spread of 0.29 eV. The first polarisation lies perpendicular to the bc plane and the last along b, 90° apart.", "Up to 12 eV, the mean ε₂, smoothed, has peaks of 4.5 at 7.3 eV and 3.4 at 8.6 eV.", "Spin–orbit coupling, which is left out, narrows the least direct gap by 0.33 eV, and may move the onsets by as much.", "The remaining notes are on the crystal's structure and ground state.", "Its volume ends 5% smaller than in the measured structure from which it began. The calculation leaves out thermal and zero-point expansion."]}, "run_times": {"this_property": ["HSE06 single point with band energies (52 atoms, 12 k-points, bands at 6 k-points): 48 s on 16 vCPUs (AMD EPYC).", "r²SCAN+rVV10 single point with independent-particle optics, 2 runs (52 atoms, 36 k-points): 27 s (1 k-point for the optics, 80 empty bands) and 4.5 min (129 empty bands) on 16 vCPUs (AMD EPYC).", "Together these used 92 vCPU-minutes."]}}